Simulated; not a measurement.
{"formula": "TbCoSi3", "space_group": "I4mm", "property": "phonon-limited electrical resistivity", "method": {"name": "Harmonic phonons and their coupling to the electrons by linear response in r²SCAN, without spin–orbit coupling, and then the Boltzmann equation, whose result our own script scales to the converged plasma energy", "program": "our DFT code", "known_error": "In our tests it gave 0.35 to 1.6 times the measured resistivities of 37 compounds, and typically 0.85 times, but no crystal in those tests has 4f moments."}, "notes": ["The mesh of phonons stands for a supercell 11 Å wide. The electrons' smearing of 0.4 eV, with which the phonons were calculated, can hide a weak charge-density wave. For the sums over the Fermi surface, the phonons and their coupling were interpolated onto a much denser mesh.", "The resistivity that is given without an axis is the inverse of the conductivity's mean over directions, the mean free path is a mean too, and the plasma energy a root mean square.", "The 4f moments of Tb, which would scatter the carriers too, are left out.", "In our tests on 20 superconductors, λ in r²SCAN was typically 1.5 times the value inferred from experiment.", "The remaining notes are on the crystal's structure and ground state.", "Tb is calculated as trivalent, with its 4f electrons held in the core, so their moment and levels are left out. Its PAW file is pslibrary's, regenerated with an added f projector that was set by agreement with VASP."], "caution": "Some of these results are doubtful; see the notes after them.", "structure": {"cell": {"a": 4.042, "c": 9.482}, "sites": [["Tb", "2a", 0, 0, 0], ["Co", "2a", 0, 0, 0.3434], ["Si", "2a", 0, 0, 0.5754], ["Si", "4b", 0, 0.5, 0.2423]], "relaxed_in": "r²SCAN", "starting_structure": "a calculated one from the Materials Project"}, "values": {"resistivity_300K_microohm_cm": 22, "resistivity_by_axis_300K_microohm_cm": {"a": 20, "c": 27}, "resistivity_rise_300K_percent_per_K": 0.4, "resistivity_77K_microohm_cm": 2.3, "resistivity_of_8nm_wire_along_best_of_three_axes_300K_microohm_cm": 37, "current_weighted_mean_free_path_300K_nm": 9.1, "drude_lifetime_300K_fs": 13, "electronic_thermal_conductivity_by_wiedemann_franz_300K_W_per_m_K": 33, "plasma_energy_eV": 4.1, "plasma_energy_by_axis_eV": {"a": 4.3, "c": 3.5}, "root_mean_square_fermi_speed_1e6_m_per_s": 0.59, "states_of_both_spins_at_fermi_level_per_eV_per_atom": 0.29, "electron_phonon_coupling_lambda": 0.34, "transport_electron_phonon_coupling": 0.35, "phonon_energy_below_which_half_of_the_transport_coupling_lies_meV": 24, "phonon_energy_below_which_half_of_the_resistivity_at_77K_lies_meV": 18}, "ground_state": {"method": "r²SCAN", "program": "our DFT code", "energy_above_hull_meV_per_atom": 0, "magnetic_order_without_4f_moments": "none"}, "notes_on_the_results": {"notes": ["In μΩ cm, the resistivity is 1207 times the transport coupling, λ_tr, over the square of the plasma energy in eV, times 0.90 for how fully 300 K excites the phonons, and times 0.97 for the rest: the current favours the states that scatter least, and the bands change within kT of the Fermi level. The rise with temperature and the value at 77 K are by Ziman's formula, which at 77 K lay 10 to 80% above the full Boltzmann equation in our tests.", "The wire is a square one along a, the best of three directions at right angles, whose walls scatter every electron diffusely. Wires in other directions may differ: in our two tests on cubic metals, they gave up to 7% more in NiAl, and about twice as much in ReO₃.", "The mean free path isn't scaled to the converged plasma energy, and its convergence with the mesh for the Fermi surface wasn't checked. With an eighth of the points on the mesh for the Fermi surface, the resistivity comes out within 1%, and the wire's differs by under 1%. The full mesh's density of states is within 3% of the converged one. The phonons' own mesh wasn't refined. At q = (0.5, 0, 0.5) in the reciprocal axes of the cell that is given, where a distortion would double the primitive cell, the phonons are merely interpolated, so an instability there could be missed."]}, "run_times": {"this_property": ["Our DFT code, r²SCAN single point, 2 runs (5 atoms): 4 s (128 k-points) and 10 s (1,152 k-points) on 4 vCPUs.", "Our DFT code, r²SCAN relaxation (5 atoms, 512 k-points, 2 steps): 10 s on 4 vCPUs (Intel Xeon 6975P-C).", "Our DFT code, r²SCAN DFPT electron–phonon coupling with its ground state, Boltzmann resistivity and Eliashberg equations (5 atoms, 432 k-points, 16-point q-mesh, 8,192-point fine k- and q-mesh): 37 min on 16 vCPUs (AMD EPYC).", "Together these used 10 vCPU-hours."]}}